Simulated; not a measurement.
{"material": "amorphous Ge₂₅Sb₁₄Se₅₅Te₆", "nominal_atomic_percent": {"Ge": 25.0, "Sb": 14.0, "Se": 55.0, "Te": 6.0}, "how_its_cells_were_made": "A learned potential (a NEP) cooled 6 melts of about 100 atoms (starting temperature 1200 K) at 0.7 K/ps, under 0.3 GPa, and another, PET-MAD, annealed them. VASP, in r²SCAN+rVV10 without spin, then relaxed each glass's atoms and volume at 0 K. The melts were cooled under a load, which was chosen to bring six trial glasses near their measured densities. So fast a quench leaves more disorder than a real glass has, and the composition may really crystallise or unmix.", "cell": "Number 1 of 6. One cell's values scatter about the glass's.", "atoms_in_the_cell": {"Ge": 25, "Sb": 14, "Se": 55, "Te": 6}, "structure": {"method": "A learned potential's quench, last relaxed in r²SCAN+rVV10 by our DFT code.", "cubic_cell_side_angstrom": 14.454, "positions_angstrom": {"Ge": [[3.62, 13.68, 7.84], [14.4, 0.12, 0.34], [9.24, 10.84, 7.25], [1.47, 10.02, 5.03], [4.92, 13.28, 4.43], [4.18, 4.43, 14.35], [9.92, 11.01, 13.13], [12.14, 8.31, 13.99], [3.5, 2.32, 8.38], [2.25, 12.4, 1.88], [2.97, 6.2, 10.99], [6.27, 3.65, 10.08], [12.72, 10.0, 8.32], [7.41, 10.67, 10.63], [12.13, 14.39, 6.16], [9.45, 4.77, 8.28], [4.49, 9.65, 11.2], [6.46, 6.94, 4.26], [0.06, 13.03, 8.6], [6.13, 9.4, 6.99], [9.69, 14.18, 5.71], [7.82, 0.59, 2.73], [9.91, 2.71, 11.05], [4.67, 9.87, 2.85], [12.03, 1.72, 8.0]], "Sb": [[4.63, 5.49, 6.79], [14.26, 6.89, 7.35], [13.74, 1.64, 11.46], [6.88, 2.53, 13.52], [10.56, 3.4, 4.55], [0.84, 9.05, 11.87], [10.57, 14.44, 13.67], [0.58, 3.9, 0.5], [10.01, 6.98, 6.66], [8.05, 8.77, 1.7], [14.41, 2.57, 4.73], [4.05, 1.01, 1.1], [10.46, 5.93, 1.2], [13.86, 7.87, 3.31]], "Se": [[12.58, 0.91, 4.0], [12.96, 11.78, 9.91], [6.1, 3.87, 1.18], [7.93, 10.08, 5.43], [12.3, 5.98, 13.71], [14.33, 12.61, 1.64], [3.39, 13.2, 14.42], [10.66, 8.95, 12.24], [4.62, 8.74, 4.94], [8.01, 1.71, 10.14], [1.26, 1.61, 1.7], [1.53, 7.47, 4.75], [5.72, 3.23, 7.54], [14.12, 9.54, 14.2], [3.59, 2.33, 13.31], [13.66, 10.31, 3.96], [11.23, 4.34, 9.94], [5.31, 11.64, 10.13], [11.27, 0.59, 11.12], [3.47, 8.17, 9.65], [6.01, 0.95, 4.25], [0.46, 9.42, 7.54], [2.58, 5.17, 1.48], [9.28, 5.75, 4.42], [3.02, 9.93, 13.02], [6.61, 8.93, 12.04], [2.19, 12.01, 8.83], [2.38, 10.03, 2.18], [8.85, 2.72, 2.6], [12.42, 1.44, 0.31], [12.45, 6.71, 5.45], [8.96, 12.31, 11.37], [5.22, 12.38, 6.6], [0.15, 0.95, 9.11], [6.87, 6.9, 6.8], [4.55, 0.45, 9.63], [4.98, 4.96, 4.31], [8.33, 6.82, 0.03], [5.9, 11.89, 2.77], [2.57, 4.36, 9.58], [6.87, 0.24, 0.44], [14.08, 12.96, 6.3], [8.19, 11.0, 0.25], [11.15, 8.47, 1.74], [2.6, 13.6, 3.91], [2.7, 0.83, 6.42], [8.87, 13.08, 7.75], [11.43, 10.45, 6.4], [13.1, 3.56, 6.73], [11.88, 12.22, 13.69], [7.81, 5.54, 9.87], [1.02, 6.54, 12.36], [0.63, 14.21, 12.55], [5.47, 8.48, 1.16], [8.58, 9.36, 9.02]], "Te": [[12.19, 7.64, 9.29], [9.63, 3.27, 13.6], [9.25, 2.36, 6.86], [13.49, 4.52, 2.78], [5.11, 6.02, 12.55], [9.39, 13.07, 3.27]]}}, "density": {"method": "The volume that VASP's r²SCAN+rVV10 gave after the learned potential's quench.", "known_error": "It was about 4% under the measured density in 32 chalcogenide glasses and films.", "g_per_cm3": 4.75}, "thermal_conductivity": {"method": "Calculated by the harmonic theory of Allen and Feldman, in r²SCAN+rVV10 without spin, by our plane-wave PAW DFT code. That relaxed the cell's atoms again at its volume, to 0.003 eV/Å, and found its force constants by perturbation theory, at 300 eV and Γ. They were interpolated to 4×4×4 wavevectors, with the long-ranged forces of the Born charges. A mode's diffusivity sums its couplings to the others by the heat flux, and we gave that sum's delta function a Gaussian's standard deviation of 0.37 meV, which is four spacings of the lower half of the modes. The modes have Bose–Einstein statistics, and the structure is frozen at every temperature. Anharmonicity, the long free paths of sound waves, any electrons' heat and a film's interfaces are left out.", "known_error": "It usually reads low, and it failed its check on changes. For about 35 chalcogenide glasses and films at room temperature, it gave a median of about 0.75 of the measured value, and 0.6 to 1.15 for eight in ten. Most bulk selenides read about 0.7, as did Ge₂Sb₂Te₅, the best-measured film, while one laboratory's films and two Te-rich glasses mostly read high. It followed the changes among bulk Ge–Ga–Se glasses, but among like tellurides it did worse than assuming none. Other temperatures are unchecked, and many such glasses soften or crystallise below 600 K.", "at_300_k_w_per_m_k": 0.152, "along_x_y_and_z_at_300_k_w_per_m_k": [0.177, 0.152, 0.128], "by_temperature_w_per_m_k": {"100 K": 0.138, "150 K": 0.146, "200 K": 0.149, "250 K": 0.151, "300 K": 0.152, "400 K": 0.153, "500 K": 0.154, "600 K": 0.154}}, "dielectric_response": {"method": "Perturbation theory in r²SCAN+rVV10 by our DFT code, on one shifted k-point, with the ions' part from the harmonic modes at Γ. One soft mode can dominate that part in a cell.", "known_error": "These weren't checked against measurements, and defect levels in a quenched cell's gap can inflate them. In 99 chalcogenide cells the electronic constant was a median 6% above that of a method in VASP, and the static one 9%. In this cell, the program warned that the k-points may be too few for this response.", "electronic_dielectric_constant": 10.1, "static_dielectric_constant": 20.3, "mean_born_charges_e": {"Ge": 2.35, "Sb": 2.69, "Se": -1.64, "Te": -1.05}}, "run_times": ["r²SCAN+rVV10 relaxation, perturbation theory with a field and Allen–Feldman sums in our DFT code (100 atoms): 1,119 s on 16 vCPUs (AMD EPYC)."]}